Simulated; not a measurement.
{"formula": "KTlHgSe2", "space_group": "Pccm", "property": "orbital make-up of the electronic states", "method": {"name": "r²SCAN+rVV10, with Löwdin's projections of the states", "program": "our DFT code", "known_error": "In our tests on 61 crystals, our DFT code and VASP agreed within 0.05 eV on a centre and 1 point on a share nine times in ten, but another choice of orbitals often changes a share by 10 to 60% of itself, and typically moves a centre by 0.1 eV, or by 0.3 for an early metal's d and 0.7 for a metal's p."}, "notes": ["Our DFT code projects the states on free atoms' orbitals, made orthogonal by Löwdin's method, and our own script averages over energy, so counts and shares are approximate.", "A shell's centre is the mean energy of the middle 80% of its filled states, over all its element's atoms, and its marks are the means around their 10% and 90% points. Its count includes its share of the bonds, so a formally empty shell has one too.", "Energies are from the valence-band top, and states are counted down to −17 eV. A shell may have gaps between its marks, so its centre is a mean and needn't be a level. Weight in a distant band can pull a mark far out, and the centre too.", "The shares of the highest filled and the lowest empty state are means over any states that are degenerate with them. Those within 0.3 eV can differ, since a flatter band nearby can outweigh that state.", "These states are calculated without spin–orbit coupling, which would split Hg 5d, Se 4p and Tl 6p.", "The remaining notes are on the crystal's structure and ground state.", "The gap in r²SCAN+rVV10 is typically 20 to 30% too narrow, by our tests.", "With spin–orbit coupling a gap in r²SCAN+rVV10 is usually too narrow, so it needn't be nearer the real one than the gap without."], "caution": "Some of these results are doubtful; see the notes after them.", "values": {"filled_shells": {"K 3p": {"electrons_per_atom": 6.0, "centre_eV": -13.79, "lower_mark_eV": -13.9, "upper_mark_eV": -13.6}, "Tl 6s": {"electrons_per_atom": 2.0, "centre_eV": -4.54, "lower_mark_eV": -5.5, "upper_mark_eV": -0.5}, "Tl 6p": {"electrons_per_atom": 1.0, "centre_eV": null, "lower_mark_eV": null, "upper_mark_eV": -1.3}, "Hg 5d": {"electrons_per_atom": 9.9, "centre_eV": -7.18, "lower_mark_eV": -7.4, "upper_mark_eV": -6.8}, "Se 4p": {"electrons_per_atom": 4.9, "centre_eV": -1.82, "lower_mark_eV": -4.5, "upper_mark_eV": -0.5}}, "shares_within_0.3_eV_of_the_valence_band_top_percent": {"Se 4p": 78, "Tl 6s": 16, "Hg 5d": 2, "the rest": 4}, "shares_within_0.3_eV_of_the_conduction_band_bottom_percent": {"Tl 6p": 44, "Se 4p": 11, "Hg 5d": 1, "Tl 6s": 1, "the rest": 44}, "shares_of_the_highest_filled_state_percent": {"Se 4p": 79, "Tl 6s": 16, "Hg 5d": 2, "the rest": 2}, "shares_of_the_lowest_empty_state_percent": {"Tl 6p": 51, "Se 4p": 7, "Tl 6s": 1, "the rest": 41}}, "structure": {"cell": {"a": 6.747, "b": 7.366, "c": 8.35}, "sites": [["K", "2e", 0, 0, 0.25], ["Tl", "2h", 0.5, 0.5, 0.25], ["Hg", "2c", 0, 0.5, 0], ["Se", "4q", 0.2433, 0.2556, 0]], "relaxed_in": "r²SCAN+rVV10", "starting_structure": "a calculated one from the Alexandria database"}, "ground_state": {"method": "r²SCAN+rVV10", "program": "our DFT code", "energy_above_hull_meV_per_atom": 128, "magnetic_order": "none"}, "notes_on_the_results": {"notes": ["Part of Tl 6p lies far down, among the s bands, which pull its lower mark down to −11.7 eV, and can pull its centre too, which comes out at −3.12 eV, so neither is given as a value.", "The highest energy at which K 3p holds most of the states is −13.67 eV, and the next band begins 0.70 eV above that.", "The rest of the states lies in shells that aren't named, such as most elements' outer s, or in no orbital, as between the atoms. At the conduction-band bottom it is so large that the named shells are a poor description. Most metals' empty p shells aren't projected on, so their neighbours' counts and shares take in part of that weight."]}, "run_times": {"this_property": ["Our DFT code, r²SCAN+rVV10 single point with density of states (10 atoms, 48 k-points, 504-point k-mesh for the density of states): 47 s on 16 vCPUs (Intel Xeon)."]}}